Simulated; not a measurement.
{"formula": "Rb2CaHgF6", "space_group": "Fm-3m", "property": "band gap", "method": {"name": "HSE06, without phonons or spin–orbit coupling, but for the values that name the coupling", "program": "dft"}, "notes": ["The change that spin–orbit coupling makes to the gap is from HSE06 made self-consistent with it."], "structure": {"cell": {"a": 8.989}, "sites": [["Rb", "8c", 0.25, 0.25, 0.25], ["Ca", "4a", 0, 0, 0], ["Hg", "4b", 0.5, 0.5, 0.5], ["F", "24e", 0.2461, 0, 0]], "relaxed_in": "r²SCAN", "starting_structure": "a calculated one from the Alexandria database"}, "values": {"band_gap_eV": 5.31, "gap_type": "indirect", "valence_top_at": "L", "conduction_bottom_at": "Γ", "least_direct_gap_eV": 5.68, "least_direct_gap_at": "Γ", "band_gap_with_spin_orbit_eV": 5.19, "least_direct_gap_with_spin_orbit_eV": 5.54}, "ground_state": {"method": "r²SCAN", "program": "dft", "energy_above_hull_meV_per_atom": 8, "band_gap_eV": 3.96, "band_gap_with_spin_orbit_eV": 3.84, "magnetic_order": "none"}, "notes_on_the_results": {"on_the_method": {"known_error": "In our tests on ten ionic halides to which it gave 4 to 6 eV, HSE06 was 1.1 to 2.6 eV narrower than the measured band gap."}}, "run_times": {"this_property": ["HSE06 single point with band energies, 2 runs (10 atoms, 3×3×3 k-mesh): 5 s (bands at 1 k-point) and 10 s (bands at 3 k-points) on 16 vCPUs.", "HSE06+SOC single point with band energies (10 atoms, 3×3×3 k-mesh, bands at 1 k-point): 62 s on 16 vCPUs (Intel Xeon).", "Together these used 21 vCPU-minutes."]}}